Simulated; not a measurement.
{"formula": "Y4CSe", "space_group": "P2/m", "property": "orbital make-up of the electronic states", "method": {"name": "r²SCAN, with Löwdin's projections of the states", "program": "our DFT code", "known_error": "In our tests on 61 crystals, our DFT code and VASP agreed within 0.05 eV on a centre and 1 point on a share nine times in ten, but another choice of orbitals often changes a share by 10 to 60% of itself, and typically moves a centre by 0.1 eV, or by 0.3 for an early metal's d and 0.7 for a metal's p."}, "notes": ["Our DFT code projects the states on free atoms' orbitals, made orthogonal by Löwdin's method, and our own script averages over energy, so counts and shares are approximate.", "A shell's centre is the mean energy of the middle 80% of its filled states, over all its element's atoms, and its marks are the means around their 10% and 90% points. Its count includes its share of the bonds, so a formally empty shell has one too.", "Energies are from the Fermi level, and states are counted down to −17 eV. A shell may have gaps between its marks, so its centre is a mean and needn't be a level. Weight in a distant band can pull a mark far out, and the centre too.", "Densities of states are of both spins, and are converged to about 5%, except beside narrow peaks and in dips. Those at the Fermi level are averaged over about 0.1 eV, so beside a steep edge they take in its tail.", "The rest of the states lies in shells that aren't named, such as most elements' outer s, or in no orbital, as between the atoms. Most metals' empty p shells aren't projected on, so their neighbours' counts and shares take in part of that weight.", "The d shell of Y is wide enough to take in part of the neighbours' states, so its weight in the filled states and at the Fermi level can be too high.", "These states are calculated without spin–orbit coupling, which would split Se 4p."], "caution": "The crystal's structure or ground state is in some doubt; see the notes after the results.", "values": {"filled_shells": {"Y 4d": {"electrons_per_atom": 2.0, "centre_eV": -1.98, "lower_mark_eV": -6.9, "upper_mark_eV": -0.3}, "C 2p": {"electrons_per_atom": 3.4, "centre_eV": -2.35, "lower_mark_eV": -3.0, "upper_mark_eV": -1.5}, "Se 4p": {"electrons_per_atom": 4.5, "centre_eV": -4.81, "lower_mark_eV": -5.4, "upper_mark_eV": -3.3}}, "states_at_the_fermi_level_per_eV_per_atom": 0.49, "mean_states_per_eV_per_atom_in_ranges_from_the_fermi_level": {"−1.5 to 0 eV": 0.6, "−0.3 to 0 eV": 0.52, "0 to 0.3 eV": 0.35, "0 to 1.5 eV": 0.69}, "shares_at_the_fermi_level_percent": {"Y 4d": 83, "C 2p": 4, "Se 4p": 1, "the rest": 12}, "states_at_the_fermi_level_per_eV_per_atom_of_its_element": {"Y 4d": 0.61, "C 2p": 0.11, "Se 4p": 0.041}}, "structure": {"cell": {"a": 6.424, "b": 3.771, "c": 6.757, "beta": 106.87}, "sites": [["Y", "2m", 0.2446, 0, 0.7801], ["Y", "2n", 0.2314, 0.5, 0.2], ["C", "1a", 0, 0, 0], ["Se", "1f", 0, 0.5, 0.5]], "relaxed_in": "r²SCAN", "starting_structure": "a calculated one from the Alexandria database"}, "ground_state": {"method": "r²SCAN", "program": "our DFT code", "energy_above_hull_meV_per_atom": 87, "magnetic_order": "antiferromagnetic"}, "notes_on_the_results": {"notes": ["Within 1.5 eV of the Fermi level the density of states, per eV and atom and averaged over about 0.1 eV, is highest (0.92) at +0.50 eV. Within 1.5 eV of the Fermi level it is lowest (0.32) at +0.20 eV.", "The remaining notes are on the crystal's structure and ground state.", "Only some starts reach its moments, and DFT often gives such a metal moments that the real one lacks, so this one's may not be real."]}, "run_times": {"this_property": ["Our DFT code, r²SCAN single point with density of states (12 atoms, 200 k-points, 1,071-point k-mesh for the density of states, spin-polarised): 2.3 min on 16 vCPUs (AMD EPYC)."]}}